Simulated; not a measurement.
{"material": "amorphous Ba₀.₆Si₀.₄O₁.₄ on 4H-SiC", "family": "amorphous insulators on GaN and silicon carbide", "design": {"channel": "4H-SiC", "host": "Ba", "guest": "Si", "share": 0.4, "nitrogen": 0}, "what": "one cell of amorphous Ba₀.₆Si₀.₄O₁.₄", "formula": "Ba25O59Si17", "method": "Quenched from the melt with the learned potential PET-MAD, which also gave the vibrations, and relaxed with its cell in r²SCAN (our DFT code). The gap with vibrations is from one snapshot, so its difference from the gap at rest is noisy. A gap is at Γ. It passes over one filled level for every 20 anions, and up to as many empty ones that are spread over fewer than ten atoms. The optical permittivity is from r²SCAN in VASP.", "check_against_measurements": {"summary": "Barriers for holes were compared with 18 photoemission values from three groups, mostly of simple oxides on GaN. A change of insulator within one group's values was 0.63 eV off, against 1.03 eV for predicting no change, but among the metal oxides alone it was hardly better than predicting no change. Barriers for electrons failed the same check (1.6 eV off, no better than no change), and oxynitrides, the interface's own dipole and the other properties are unchecked.", "properties": {"barrier for holes": {"bar": "missed, with an error in a change of 0.63 eV, where 0.5 was allowed and predicting no change gives 1.03", "least_change_taken_as_resolved": "0.65 eV"}}, "failed": {"barrier for electrons": "an error in a change of 1.63 eV, against a bar of 0.50 and 1.60 for predicting no change"}}, "known_limit": "Against 12 measured cases on GaN and SiC, ten of this method's conduction edges were within about 0.8 eV, as often high as low. MgO's was about 3 eV too low, and that of an oxide of Al and Ti 1.5 eV too high. So a change in the barrier for electrons between insulators was no better than predicting none.", "caveats": ["By our own rule, a cell is partly crystallised if its cations' strongest Bragg peak is over half a perfect crystal's. Glassy ones have 0.15 to 0.4 of it, and some lie between.", "The hybrid's gaps of these glasses can miss those of real films by about 2 eV either way. Silica's is 9.9 eV against a measured 8.9 (Afanas'ev and Stesmans, 2000), and MgO's barriers on GaN are 2.3 eV for holes and 0.1 for electrons, against a measured 1.2 and 2.8 (Supardan and colleagues, 2019)."], "quench_ps": 13.8, "partly_crystallised": false, "density_g_cm3": 4.301, "optical_permittivity_zz": 2.81, "gap_ev": {"r2scan": 3.491, "hse06": 4.405, "dielectric_dependent_pbe0": 6.008, "dielectric_dependent_pbe0_with_vibrations": 5.7}, "cations": {"Ba": {"anions_around": 6.24, "median_bond_angstrom": 2.737}, "Si": {"anions_around": 4.0, "median_bond_angstrom": 1.625}}, "largest_force_left_ev_angstrom": 0.021, "structure_from_learned_potential": {"lattice_angstrom": [[12.343, 0.0, 0.0], [0.0, 12.343, 0.0], [0.0, 0.0, 12.343]], "sites_fractional": [["Ba", 0.721, 0.9612, 0.7942], ["Ba", 0.4853, 0.4657, 0.2435], ["O", 0.4278, 0.5139, 0.9015], ["Si", 0.5111, 0.7746, 0.6728], ["Si", 0.5973, 0.651, 0.4811], ["O", 0.833, 0.6601, 0.2312], ["O", 0.9352, 0.0116, 0.7536], ["Ba", 0.156, 0.3053, 0.4077], ["O", 0.1859, 0.2962, 0.1886], ["O", 0.6005, 0.0443, 0.1524], ["Ba", 0.8254, 0.4577, 0.1118], ["O", 0.0207, 0.9854, 0.0443], ["O", 0.1378, 0.5177, 0.4748], ["Si", 0.039, 0.541, 0.9909], ["Si", 0.4304, 0.2038, 0.8267], ["Ba", 0.2704, 0.6661, 0.0694], ["Si", 0.9311, 0.1608, 0.4508], ["Si", 0.6523, 0.2089, 0.7142], ["O", 0.8339, 0.2609, 0.0728], ["O", 0.4879, 0.6343, 0.4127], ["Ba", 0.651, 0.208, 0.0034], ["O", 0.9473, 0.2777, 0.5081], ["O", 0.2854, 0.8251, 0.2209], ["O", 0.2904, 0.4194, 0.0432], ["O", 0.6931, 0.501, 0.2839], ["Si", 0.514, 0.0652, 0.2533], ["O", 0.0053, 0.6214, 0.0864], ["O", 0.3654, 0.3091, 0.8832], ["Ba", 0.7547, 0.944, 0.4161], ["O", 0.4956, 0.3596, 0.0496], ["Ba", 0.569, 0.4786, 0.7256], ["Ba", 0.036, 0.6332, 0.3094], ["O", 0.8155, 0.1518, 0.3889], ["Ba", 0.0785, 0.7522, 0.7942], ["Si", 0.7694, 0.6011, 0.3277], ["O", 0.1624, 0.834, 0.9632], ["O", 0.1934, 0.5131, 0.2106], ["O", 0.4833, 0.1905, 0.2573], ["O", 0.1948, 0.8368, 0.4826], ["Si", 0.1385, 0.9597, 0.9931], ["Ba", 0.3739, 0.9428, 0.8468], ["O", 0.7679, 0.5336, 0.7749], ["O", 0.0414, 0.8945, 0.6146], ["O", 0.5508, 0.0004, 0.3601], ["Ba", 0.8749, 0.7878, 0.0695], ["Si", 0.8295, 0.593, 0.8742], ["O", 0.7487, 0.0102, 0.004], ["O", 0.931, 0.5081, 0.9159], ["O", 0.7843, 0.9459, 0.2071], ["Si", 0.3297, 0.9123, 0.1356], ["Ba", 0.1807, 0.9954, 0.3472], ["O", 0.7468, 0.1914, 0.8056], ["Ba", 0.1945, 0.4275, 0.7928], ["Ba", 0.558, 0.6867, 0.9655], ["O", 0.0276, 0.1408, 0.3631], ["O", 0.4194, 0.8637, 0.6392], ["Ba", 0.9089, 0.1141, 0.1873], ["O", 0.7527, 0.6068, 0.9795], ["O", 0.5441, 0.2611, 0.784], ["Ba", 0.1518, 0.1139, 0.6817], ["O", 0.2315, 0.9931, 0.0914], ["O", 0.6917, 0.6944, 0.3919], ["O", 0.596, 0.7585, 0.564], ["O", 0.1338, 0.5842, 0.914], ["O", 0.683, 0.3069, 0.6326], ["O", 0.36, 0.1485, 0.733], ["O", 0.4651, 0.625, 0.1407], ["Ba", 0.8931, 0.3534, 0.709], ["Si", 0.0677, 0.8227, 0.503], ["Ba", 0.7513, 0.3601, 0.445], ["Si", 0.0876, 0.5742, 0.581], ["O", 0.8824, 0.7084, 0.8395], ["O", 0.4598, 0.6545, 0.6853], ["O", 0.3984, 0.8579, 0.0398], ["O", 0.0775, 0.4242, 0.047], ["O", 0.9964, 0.8531, 0.3996], ["O", 0.9357, 0.0633, 0.5439], ["O", 0.6143, 0.0959, 0.6615], ["O", 0.1685, 0.036, 0.8898], ["O", 0.2485, 0.135, 0.4861], ["Ba", 0.4376, 0.0608, 0.5415], ["Ba", 0.319, 0.6823, 0.5295], ["Ba", 0.8255, 0.6642, 0.6091], ["Si", 0.4047, 0.4083, 0.9707], ["O", 0.8255, 0.8882, 0.6119], ["O", 0.648, 0.8362, 0.0874], ["O", 0.9876, 0.5208, 0.6435], ["O", 0.0667, 0.2714, 0.7757], ["O", 0.857, 0.5521, 0.4129], ["O", 0.1824, 0.6035, 0.6678], ["Ba", 0.9567, 0.1501, 0.9092], ["Ba", 0.5171, 0.7807, 0.2517], ["O", 0.5718, 0.8145, 0.7822], ["Ba", 0.3405, 0.1877, 0.0955], ["Si", 0.1844, 0.412, 0.1297], ["Si", 0.6943, 0.9562, 0.111], ["Si", 0.928, 0.9652, 0.6333], ["O", 0.0379, 0.6966, 0.54], ["O", 0.4004, 0.0024, 0.2074], ["O", 0.6451, 0.5463, 0.5413], ["O", 0.4578, 0.119, 0.9223]]}, "structure_after_r2scan": {"lattice_angstrom": [[12.704, 0.024, 0.012], [0.024, 11.945, -0.385], [0.012, -0.385, 12.362]], "sites_fractional": [["Ba", 0.7264, 0.9587, 0.8008], ["Ba", 0.4925, 0.4549, 0.2412], ["O", 0.4108, 0.5209, 0.9035], ["Si", 0.5127, 0.7708, 0.6778], ["Si", 0.6007, 0.6483, 0.4862], ["O", 0.8277, 0.6613, 0.2355], ["O", 0.9368, 0.0375, 0.7575], ["Ba", 0.1485, 0.3038, 0.3982], ["O", 0.1785, 0.2927, 0.1742], ["O", 0.5917, 0.0505, 0.1542], ["Ba", 0.8247, 0.4599, 0.1087], ["O", 0.0267, 0.975, 0.0408], ["O", 0.1381, 0.5168, 0.4714], ["Si", 0.0334, 0.5373, 0.9867], ["Si", 0.4321, 0.1944, 0.8133], ["Ba", 0.2794, 0.6627, 0.0674], ["Si", 0.9304, 0.1612, 0.4467], ["Si", 0.6477, 0.1961, 0.6965], ["O", 0.8409, 0.2555, 0.0694], ["O", 0.4937, 0.6307, 0.4181], ["Ba", 0.6523, 0.204, 0.0051], ["O", 0.9496, 0.2867, 0.499], ["O", 0.3088, 0.8265, 0.2356], ["O", 0.288, 0.4121, 0.0375], ["O", 0.6935, 0.4975, 0.2806], ["Si", 0.508, 0.0868, 0.2538], ["O", 0.9918, 0.6135, 0.0888], ["O", 0.369, 0.3057, 0.8703], ["Ba", 0.7277, 0.9701, 0.4435], ["O", 0.4939, 0.3631, 0.0368], ["Ba", 0.5788, 0.472, 0.7218], ["Ba", 0.029, 0.6304, 0.311], ["O", 0.8174, 0.1527, 0.3858], ["Ba", 0.0687, 0.7538, 0.7962], ["Si", 0.7673, 0.6015, 0.3294], ["O", 0.1849, 0.851, 0.9371], ["O", 0.1838, 0.5199, 0.1979], ["O", 0.4861, 0.2184, 0.2517], ["O", 0.2053, 0.8454, 0.5069], ["Si", 0.1483, 0.9669, 0.0025], ["Ba", 0.3707, 0.931, 0.8486], ["O", 0.7748, 0.527, 0.7648], ["O", 0.0412, 0.9113, 0.6162], ["O", 0.5404, 0.0273, 0.3621], ["Ba", 0.8615, 0.7844, 0.0756], ["Si", 0.8291, 0.5876, 0.8707], ["O", 0.7461, 0.9994, 0.02], ["O", 0.9293, 0.5014, 0.9088], ["O", 0.7637, 0.9477, 0.2255], ["Si", 0.3358, 0.915, 0.1474], ["Ba", 0.1793, 0.9882, 0.3479], ["O", 0.7192, 0.1821, 0.8035], ["Ba", 0.2037, 0.4342, 0.7912], ["Ba", 0.5552, 0.6837, 0.9676], ["O", 0.0229, 0.1285, 0.3597], ["O", 0.4201, 0.8556, 0.6418], ["Ba", 0.8991, 0.0991, 0.1835], ["O", 0.7494, 0.5982, 0.9735], ["O", 0.5286, 0.248, 0.7437], ["Ba", 0.157, 0.1112, 0.6745], ["O", 0.225, 0.9798, 0.1155], ["O", 0.6913, 0.6953, 0.4003], ["O", 0.6015, 0.7594, 0.5755], ["O", 0.1243, 0.591, 0.9171], ["O", 0.6896, 0.2974, 0.6267], ["O", 0.3539, 0.1237, 0.7339], ["O", 0.4646, 0.6226, 0.1416], ["Ba", 0.8997, 0.3427, 0.7023], ["Si", 0.0806, 0.8265, 0.5119], ["Ba", 0.7487, 0.3583, 0.4395], ["Si", 0.0906, 0.5741, 0.5824], ["O", 0.8777, 0.7096, 0.8482], ["O", 0.4661, 0.6452, 0.6826], ["O", 0.3984, 0.8607, 0.0448], ["O", 0.0792, 0.4157, 0.0296], ["O", 0.0264, 0.8433, 0.3976], ["O", 0.9257, 0.073, 0.5457], ["O", 0.6264, 0.0776, 0.6297], ["O", 0.1854, 0.0731, 0.9349], ["O", 0.2429, 0.1425, 0.489], ["Ba", 0.4268, 0.0504, 0.5431], ["Ba", 0.3219, 0.6756, 0.532], ["Ba", 0.8304, 0.6623, 0.6073], ["Si", 0.4007, 0.4084, 0.9647], ["O", 0.8322, 0.8927, 0.6194], ["O", 0.6391, 0.8295, 0.0967], ["O", 0.9925, 0.522, 0.6428], ["O", 0.0768, 0.2782, 0.7707], ["O", 0.8544, 0.5523, 0.4105], ["O", 0.1847, 0.6041, 0.6689], ["Ba", 0.994, 0.1786, 0.9275], ["Ba", 0.5202, 0.7796, 0.2624], ["O", 0.5649, 0.8176, 0.7912], ["Ba", 0.3313, 0.1808, 0.0747], ["Si", 0.1798, 0.4098, 0.118], ["Si", 0.6837, 0.9543, 0.1237], ["Si", 0.9278, 0.9796, 0.6379], ["O", 0.044, 0.7019, 0.5506], ["O", 0.3962, 0.0235, 0.2098], ["O", 0.6486, 0.5407, 0.54], ["O", 0.4723, 0.1186, 0.9083]]}, "run_times": ["r²SCAN and HSE06 on the channel's crystal in our DFT code (8 atoms): 8 s on 16 vCPUs (Intel Xeon).", "melt, quench and vibrations of the glass with PET-MAD, 6 runs (101 atoms): 2,441 to 2,555 s each on 4 vCPUs (AMD EPYC).", "r²SCAN relaxation of the glass in our DFT code, 6 runs (101 atoms): 226 to 687 s each on 16 vCPUs (AMD EPYC, Intel Xeon).", "levels of the glass in our DFT code, once with HSE06 and twice with dielectric-dependent PBE0, 6 runs (101 atoms): 217 to 261 s each on 16 vCPUs (AMD EPYC).", "melt and quench of the insulator on the channel with PET-MAD, 10 runs (276 atoms): 920 to 2,690 s each on 16 vCPUs (AMD EPYC, Intel Xeon).", "r²SCAN relaxation of the stack in our DFT code, 10 runs (372 atoms): 213 to 1,163 s each on 16 vCPUs (AMD EPYC, Intel Xeon)."]}